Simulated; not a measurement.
{"formula": "ScVRu2", "space_group": "P4/mmm", "property": "optical response and colour of a metal", "method": {"name": "r²SCAN", "program": "dft", "known_error": "In our tests on 21 metals, its reflectance near 633 nm missed the measured one by 4 percentage points in the median, but by 19 to 28 in copper, TiN and AuAl₂, and in an earlier test by 38 in VN."}, "notes": ["The spectrum is that of independent particles, without local fields or spin–orbit coupling. The free electrons' damping isn't calculated, but taken as 0.1 eV. The transitions between bands are smeared by 0.1 eV, and their lifetimes, which would smooth peaks and dips, are left out.", "A reflectance is a flat surface's at normal incidence, and the colour is that of its mirror reflection in daylight. They and ε are means over polarisations. The film is free-standing and has that mean ε, and the sunlight is AM1.5G. The sphere is far smaller than the wavelength, and a value for a range is a mean over photon energy.", "The lowest plasmon is taken as the first energy at which ε₁ rises through zero with an ε₂ under 2, or under 5 if that zero is sharp. The strongest peak of energy loss can lie far higher. Over 8 eV ε₁ often grazes zero, so the plasmon can be many eV wide, and another zero could have counted. Its energy hasn't been tested against measurement."], "values": {"unscreened_plasma_energy_of_free_electrons_eV": 4.83, "least_unscreened_plasma_energy_over_polarisations_eV": 4.61, "polarisation_of_plasmon_and_onset": "along c", "lowest_plasmon_eV": 11.06, "interband_onset_eV": null, "reflectance_percent": {"450 nm": 63, "550 nm": 67, "633 nm": 65, "650 nm": 64}, "permittivity_at_633_nm": {"ε1": 9.8, "ε2": 49}, "interband_ε2": {"0.5 eV": 16, "0.75 eV": 19, "1 eV": 27, "1.25 eV": 34, "1.5 eV": 42, "2 eV": 50, "3 eV": 21, "5 eV": 15}, "colour_CIELAB": {"L*": 85, "a*": -2, "b*": 3, "C*": 3}, "sunlight_absorbed_by_an_opaque_piece_percent": 38, "daylight_through_a_10_nm_film_percent": 9, "width_of_hyperbolic_range_eV": 0.0, "absorption_of_a_small_sphere_in_water_um2_per_um3": {"400 to 700 nm": 8.6, "700 to 1350 nm": 2.5}, "mean_interband_ε2_from_800_to_2500_nm": 27}, "structure": {"cell": {"a": 4.364, "c": 3.077}, "sites": [["Sc", "1a", 0, 0, 0], ["V", "1c", 0.5, 0.5, 0], ["Ru", "2e", 0, 0.5, 0.5]], "relaxed_in": "r²SCAN", "starting_structure": "a calculated one from the Alexandria database"}, "ground_state": {"method": "r²SCAN", "program": "dft", "energy_above_hull_meV_per_atom": 47, "magnetic_order": "none"}, "notes_on_the_results": {"notes": ["The free electrons' plasma energy is 4.83 eV (4.6 across c and 5.2 along c). The plasmon is given for light polarised along c, where the crystal conducts best. That polarisation's ε₁ first rises through zero at 0.74 eV, but with an ε₂ of 26 that is too damped to count as a plasmon. The lowest zero that is sharp, or has little loss, is the plasmon at 11.06 eV.", "Up to 8 eV, the mean ε₂ of the transitions between bands has a local peak of 50 at 2.0 eV. For light polarised along c, the ε₂ of the transitions between bands is already over 1 at 0.3 eV, the lowest energy that is looked at, so no onset is given. A clear window, in which it stays under 1 just above the plasmon, is looked for only where the plasmon lies under 5 eV.", "The absorption of a small sphere of it in water has no strong, clear peak between 0.5 and 5 eV, but rises to 37 μm² per μm³ by 5 eV. The sphere's plasmon needs ε₁ near −3.5 and a small ε₂.", "From 3.61 eV to 3.93 eV, ε₁ is negative for one polarisation and positive for another, and that is the widest of several such stretches. But to count as hyperbolic it has to be larger in size than ε₂ in both, and no such range is 0.05 eV wide. Within that stretch it comes nearest at 3.76 eV, where ε is −3.3 + 14i across c and 2.3 + 16i along c.", "The remaining notes are on the crystal's structure and ground state.", "The crystal lies 47 meV per atom above another structure of this formula, one from OQMD in space group P4/mmm too but with its atoms arranged differently."]}, "run_times": {"this_property": ["r²SCAN single point with independent-particle optics (4 atoms, 980 k-points, 490-point k-mesh for the optics, 69 bands, k·p interpolation between the k-points): 45 s on 4 vCPUs (Intel Xeon)."]}}